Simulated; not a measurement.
{"formula": "Li2CuSn2", "space_group": "I4_1/amd", "property": "Mössbauer parameters", "of": {"nucleus": "119Sn"}, "method": {"name": "r²SCAN", "program": "dft", "known_error": "In our tests its isomer shifts missed 27 measured ones by 0.12 mm/s on average, and its splittings were typically a quarter off, and too large for tin(II)."}, "notes": ["The parameters are for atoms at rest. Velocities are for the γ ray of 23.87 keV. The splitting has the sign of eQVzz, for the excited level's tabulated quadrupole moment Q of −132 mb (Stone, IAEA, INDC(NDS)-0833, 2021).", "The isomer shift is against CaSnO₃ or SnO₂, from the density at the nucleus by a straight line that is fitted to the measured shifts of 27 sites. How well it ranks similar crystals hasn't been tested.", "Spin–orbit coupling is left out, which can move the gradients at and beside Sn. In our tests it moved some heavy elements' by next to nothing, and Bi's in Bi₂Se₃ by over half.", "Where the asymmetry is near 1, the signs and Vzz's axis say little."], "structure": {"origin_choice": 2, "cell": {"a": 4.422, "c": 19.245}, "sites": [["Li", "8e", 0, 0.25, 0.0487], ["Cu", "4a", 0, 0.75, 0.125], ["Sn", "8e", 0, 0.25, 0.1984]], "relaxed_in": "r²SCAN", "starting_structure": "a calculated one from the Materials Project"}, "values": {"sites": {"Sn": {"isomer_shift_mm_per_s": 1.98, "quadrupole_splitting_mm_per_s": 1.12, "Vzz_1e21_V_per_m2": 11.7, "asymmetry": 1.0}}}, "ground_state": {"method": "r²SCAN", "program": "dft", "energy_above_hull_meV_per_atom": 0, "magnetic_order": "none"}, "notes_on_the_results": {"notes": ["At Sn the asymmetry is so near 1 that the quadrupole splitting and Vzz have no sign.", "By Löwdin's projections, Sn's valence shell holds 1.52 s and 3.23 p electrons, of which the p orbital along the axis of Vzz holds 1.27 electrons, and the two across it 0.98 each on average. These counts move charge from anions to cations, so they compare only between sites with like neighbours, and to about 0.03 electron. In our tests such counts followed large changes of a gradient, but not always those of about 10%. In a few test crystals an s electron was worth about +3.6 mm/s of shift, and a p electron −0.4."]}, "run_times": {"this_property": ["r²SCAN single point with electric field gradients, 2 runs (10 atoms): 5 s (1,125 k-points) and 13 s (2,352 k-points) on 16 vCPUs (AMD EPYC).", "r²SCAN single point (10 atoms, 512 k-points): 17 s on 4 vCPUs (AMD EPYC).", "Together these used 5.9 vCPU-minutes."]}}